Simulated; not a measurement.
{"formula": "GaAl", "space_group": "I4_1/amd", "property": "orbital make-up of the electronic states", "method": {"name": "r²SCAN, with Löwdin's projections of the states", "program": "our DFT code", "known_error": "In our tests on 61 crystals, our DFT code and VASP agreed within 0.05 eV on a centre and 1 point on a share nine times in ten, but another choice of orbitals often changes a share by 10 to 60% of itself, and typically moves a centre by 0.1 eV, or by 0.3 for an early metal's d and 0.7 for a metal's p."}, "notes": ["Our DFT code projects the states on free atoms' orbitals, made orthogonal by Löwdin's method, and our own script averages over energy, so counts and shares are approximate.", "A shell's centre is the mean energy of the middle 80% of its filled states, over all its element's atoms, and its marks are the means around their 10% and 90% points. Its count includes its share of the bonds, so a formally empty shell has one too.", "Energies are from the Fermi level, and states are counted down to −17 eV. A shell may have gaps between its marks, so its centre is a mean and needn't be a level. Weight in a distant band can pull a mark far out, and the centre too.", "Densities of states are of both spins, and are converged to about 5%, except beside narrow peaks and in dips. Those at the Fermi level are averaged over about 0.1 eV, so beside a steep edge they take in its tail.", "The rest of the states lies in shells that aren't named, such as most elements' outer s, or in no orbital, as between the atoms."], "values": {"filled_shells": {"Ga 4s": {"electrons_per_atom": 1.2, "centre_eV": -5.62, "lower_mark_eV": -10.5, "upper_mark_eV": -1.0}, "Ga 4p": {"electrons_per_atom": 2.0, "centre_eV": -4.5, "lower_mark_eV": -9.3, "upper_mark_eV": -0.8}, "Al 3p": {"electrons_per_atom": 1.9, "centre_eV": -4.86, "lower_mark_eV": -9.9, "upper_mark_eV": -0.9}}, "states_at_the_fermi_level_per_eV_per_atom": 0.37, "mean_states_per_eV_per_atom_in_ranges_from_the_fermi_level": {"−1.5 to 0 eV": 0.35, "−0.3 to 0 eV": 0.35, "0 to 0.3 eV": 0.36, "0 to 1.5 eV": 0.38}, "shares_at_the_fermi_level_percent": {"Ga 4p": 33, "Al 3p": 29, "Ga 4s": 16, "the rest": 21}, "states_at_the_fermi_level_per_eV_per_atom_of_its_element": {"Ga 4s": 0.12, "Ga 4p": 0.24, "Al 3p": 0.21}}, "structure": {"origin_choice": 2, "cell": {"a": 3.96, "c": 8.439}, "sites": [["Ga", "4a", 0, 0.75, 0.125], ["Al", "4b", 0, 0.25, 0.375]], "relaxed_in": "r²SCAN", "starting_structure": "a calculated one from the Alexandria database"}, "ground_state": {"method": "r²SCAN", "program": "our DFT code", "energy_above_hull_meV_per_atom": 95, "magnetic_order": "none"}, "notes_on_the_results": {"notes": ["Within 1.5 eV of the Fermi level the density of states, per eV and atom and averaged over about 0.1 eV, is highest (0.41) at the upper end of that range. Within 1.5 eV of the Fermi level it is lowest (0.32) at −1.30 eV.", "The remaining notes are on the crystal's structure and ground state.", "The crystal's relaxation began in space group Fddd with 4 atoms in the primitive cell, and ended within 0.03 Å of the higher symmetry of space group I4_1/amd."]}, "run_times": {"this_property": ["Our DFT code, r²SCAN single point with density of states (4 atoms, 10×10×10 k-mesh, 18×18×18 k-mesh for the density of states): 17 s on 4 vCPUs (Intel Xeon)."]}}